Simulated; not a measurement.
{"formula": "TaNiPd", "space_group": "Cmcm", "property": "relaxed structure and formation energy", "method": {"name": "r²SCAN", "program": "dft", "known_error": "On alloys and other crystals with few anions or none in our tests, it missed measured formation enthalpies by 0.05 eV per atom and volumes by 1.5% on average. Its competing phases and elements may have used any of our builds. Put on one zero, their energies agreed within 0.13 meV per atom in nine of ten, but about one magnetic run in fifty ended in another state."}, "notes": ["DFT took every step of the relaxation. No distortion of lower symmetry was looked for, except any that an order of spins or orbitals brings, so the crystal may be unstable against one.", "The values with spin–orbit coupling rest on a further run, with no atom moved. All the others leave it out.", "The hull is built from a list of measured and predicted phases of these elements, in the same method. Most of those were relaxed by a learned potential and then loosely by DFT, which in a few left the potential's cell as it was.", "In our tests the cohesive energies of 22 transition metals missed by 0.4 eV per atom on average, and a compound carries its elements' errors in proportion.", "The states at the Fermi level are averaged over about 0.1 eV.", "The formation energy is relative to bcc Ta, ferromagnetic fcc Ni and fcc Pd (ferromagnetic in r²SCAN, unlike the real metal; the moments lower that metal by about 10 meV per Pd atom).", "Our list of phases has no other structure of this formula, so none was compared."], "caution": "Some of these results are doubtful; see the notes after them.", "values": {"formation_energy_eV_per_atom": -0.356, "energy_above_hull_meV_per_atom": 34, "cohesive_energy_eV_per_atom": 5.93, "band_gap_eV": 0.0, "states_at_fermi_level_per_eV_per_atom": 0.61, "unenhanced_sommerfeld_coefficient_mJ_per_K2_per_mol_of_atoms": 1.43, "density_g_per_cm3": 13.56, "volume_Å3_per_atom": 14.13, "magnetic_order": "none", "formation_energy_with_spin_orbit_eV_per_atom": -0.356, "band_gap_with_spin_orbit_eV": 0.0, "states_at_fermi_level_with_spin_orbit_per_eV_per_atom": 0.61, "dimensions_of_bonding": 3, "is_polar": false, "nearest_neighbours_Å": {"Ta–Ni": 2.55, "Ni–Pd": 2.69}, "neighbours": {"Ta": "6 Ni (2 at 2.55 and 4 at 2.69 Å), 4 Pd (2 at 2.71 and 2 at 2.84 Å) and 2 Ta at 2.83 Å [anticuboctahedron]", "Ni": "6 Ta (2 at 2.55 and 4 at 2.69 Å), 4 Ni (2 at 2.61 and 2 at 2.83 Å) and 2 Pd at 2.69 Å [anticuboctahedron]", "Pd": "2 Ni at 2.69 Å, 4 Ta (2 at 2.71 and 2 at 2.84 Å) and 6 Pd (4 at 2.74 and 2 at 2.83 Å) [anticuboctahedron]"}, "lowest_mixture_of_other_formulas": [{"formula": "TaPd2", "space_group": "Immm", "share_of_atoms": 0.5, "formation_energy_eV_per_atom": -0.456, "structure_is_from": "the Materials Project"}, {"formula": "TaNi3", "space_group": "I4/mmm", "share_of_atoms": 0.4, "formation_energy_eV_per_atom": -0.341, "structure_is_from": "the Materials Project"}, {"formula": "Ta2Ni", "space_group": "I4/mcm", "share_of_atoms": 0.1, "formation_energy_eV_per_atom": -0.253, "structure_is_from": "the Materials Project"}], "energy_above_that_mixture_meV_per_atom": 34}, "structure": {"cell": {"a": 2.834, "b": 13.736, "c": 4.356}, "sites": [["Ta", "4c", 0, 0.1018, 0.25], ["Ni", "4c", 0, 0.4477, 0.25], ["Pd", "4c", 0, 0.7813, 0.25]], "relaxed_in": "r²SCAN", "before_relaxation": {"source": "a calculated one from the Alexandria database", "space_group": "Cmcm", "cell": {"a": 2.836, "b": 13.946, "c": 4.406}, "sites": [["Ta", "4c", 0, 0.1029, 0.25], ["Ni", "4c", 0, 0.4479, 0.25], ["Pd", "4c", 0, 0.7821, 0.25]]}}, "notes_on_the_results": {"notes": ["Started from a learned potential's guess instead, DFT relaxes the crystal into another form, which isn't clearly lower.", "No lower state came from starting with parallel or opposed spins."]}, "run_times": {"relaxation_and_ground_state": ["The learned potential PET-OMat, first guess at the structure, which DFT may not use (6 atoms): 10 s on 4 vCPUs (AMD EPYC).", "r²SCAN single point, 18 runs: from 7 s (6 atoms, 384 k-points, light settings) to 31 s (12 atoms, 200 k-points, spin-polarised, light settings) on 4 vCPUs (AMD EPYC), summing to 4.7 min.", "r²SCAN single point, 6 runs (12 atoms, spin-polarised, light settings): from 10 s (192 k-points) to 15 s (180 k-points) on 16 vCPUs (AMD EPYC), summing to 73 s.", "r²SCAN relaxation, 3 runs (6 atoms): from 10 s (200 k-points, 5 steps) to 20 s (450 k-points, 7 steps) on 4 vCPUs (AMD EPYC), summing to 49 s.", "r²SCAN relaxation (6 atoms, 1,080 k-points, 6 steps): 14 s on 16 vCPUs (AMD EPYC).", "r²SCAN single point with band energies (6 atoms, 560 k-points, bands at 415 k-points): 8 s on 16 vCPUs (AMD EPYC).", "r²SCAN single point with density of states (6 atoms, 288 k-points, 2,304-point k-mesh for the density of states): 16 s on 4 vCPUs (AMD EPYC).", "r²SCAN+SOC single point with density of states (6 atoms, 288 k-points, 2,304-point k-mesh for the density of states): 24 s on 16 vCPUs (AMD EPYC).", "Together these used 56 vCPU-minutes."]}}